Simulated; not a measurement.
{"material": "amorphous B₂O₃ on Ge", "family": "amorphous insulators on silicon, germanium and other cubic channels", "design": {"channel": "Ge", "host": "B", "guest": null, "share": 0.1, "nitrogen": 0}, "what": "one periodic stack of amorphous B₂O₃ and Ge(001), with two interfaces", "formula": "B64Ge88O112", "method": "A stack is periodic, with two abrupt interfaces on Ge(001), and has no native oxide, interlayer, hydrogen or fixed charge. The insulator has just enough extra anions to take the electrons of the faces' cut bonds. The insulator was melted and quenched between the faces by the learned potential PET-MAD, with every mass set to 25 u, under restraints that keep the channel whole, its back bonds free of anions, the anions apart and the film unpolarised. Then r²SCAN relaxed it for up to about eight steps at one k-point, with the channel's inner planes held, and lined up the two sides by the potentials at their atoms. The insulator's edges are medians over 6 cells of the glass alone, which PET-MAD quenched and r²SCAN relaxed. They are from PBE0 with 1/ε∞ of exact exchange, in one snapshot of PET-MAD's zero-point and 300 K vibrations. The channel's edges are HSE06's at r²SCAN's lattice, with the valence edge raised as spin–orbit coupling raises r²SCAN's. The code is our DFT code, but for the channel's lattice and spin–orbit shift and the glass's ε∞, which are VASP's.", "check_against_measurements": {"summary": "This method failed its check, against internal photoemission from one group on 12 channels and photoemission from seven groups on silicon. Between channels, a change in the insulator's conduction edge over the channel's valence edge was 0.68 eV off (root mean square), where 0.5 was allowed and predicting no change gives 0.70. A change of insulator was 0.69 eV off for electrons, against 0.64, and 0.87 for holes, against 0.92. Without silica, both were about twice as far off as predicting no change. Against internal photoemission, the conduction edges of insulators other than silica lay 0.5 eV too low on silicon, on average, and 0.5 eV too high on germanium. Barriers for holes were 0.7 eV too high on average, and Al₂O₃'s and HfO₂'s on silicon 0.9 to 2.3 eV too high. Nine of the alloy channels weren't compared, SiGe among them. The channel's gap, which the barrier for electrons subtracts, is unchecked, as are the density, the permittivity and the bonds.", "properties": {}}, "caveats": ["The potential feels no long-range field, and it sets where the ions near the interface end up, and so the interface's dipole. Melting eight pairs again in r²SCAN moved their mean barriers by up to 0.7 eV, and the standard errors leave that out.", "A stack has a gap if r²SCAN gives it over 0.3 eV at its one k-point. The others are averaged in, and the mean is unsound if they are the majority.", "By our own rule, a cell is partly crystallised if its cations' strongest Bragg peak is over half a perfect crystal's. Glassy ones have 0.15 to 0.4 of it, and some lie between.", "The hybrid's gaps of these glasses can miss those of real films by about 2 eV either way. Silica's is 9.9 eV against a measured 8.9 (Afanas'ev and Stesmans, 2000)."], "this_stack": {"electron_barrier_ev": 6.248, "hole_barrier_ev": 3.517, "r2scan_gap_at_one_k_point_ev": 0.07}, "mean_of_all_stacks": {"electron_barrier_ev": 5.147, "hole_barrier_ev": 4.619, "percent_with_a_gap": 80.0}, "partly_crystallised": false, "strongest_bragg_peak_of_the_cations": 0.19, "mean_atom_of_the_channel_faces": {"bonds_to_insulator_anions": 1.875, "bonds_to_insulator_cations": 0.0, "bonds_along_the_face": 0.125, "share_with_under_four_bonds": 0.062}, "largest_force_left_ev_angstrom": 0.184, "quench_ps": 14.1, "structure_from_learned_potential": {"lattice_angstrom": [[11.361, 0.0, 0.0], [0.0, 11.361, 0.0], [0.0, 0.0, 33.051]], "sites_fractional": [["Ge", 0.0253, 0.0198, 0.4281], ["Ge", 0.2397, 0.2339, 0.4309], ["Ge", 0.9951, 0.4884, 0.4343], ["Ge", 0.2466, 0.7506, 0.424], ["Ge", 0.5664, 0.0468, 0.4316], ["Ge", 0.7101, 0.2123, 0.4236], ["Ge", 0.4977, 0.4964, 0.4255], ["Ge", 0.7889, 0.744, 0.4405], ["Ge", 0.1349, 0.383, 0.3896], ["Ge", 0.3865, 0.1185, 0.3915], ["Ge", 0.1258, 0.8805, 0.3829], ["Ge", 0.3817, 0.631, 0.384], ["Ge", 0.6231, 0.3694, 0.3837], ["Ge", 0.8748, 0.123, 0.3875], ["Ge", 0.6446, 0.8716, 0.3945], ["Ge", 0.8779, 0.6129, 0.3876], ["Ge", 0.0033, 0.2549, 0.3467], ["Ge", 0.2569, 0.0031, 0.3442], ["Ge", 0.9974, 0.7486, 0.3446], ["Ge", 0.253, 0.5047, 0.3441], ["Ge", 0.4941, 0.2469, 0.3436], ["Ge", 0.7534, 0.996, 0.3448], ["Ge", 0.5108, 0.7584, 0.3461], ["Ge", 0.7488, 0.4989, 0.3437], ["Ge", 0.125, 0.125, 0.3008], ["Ge", 0.375, 0.375, 0.3008], ["Ge", 0.125, 0.625, 0.3008], ["Ge", 0.375, 0.875, 0.3008], ["Ge", 0.625, 0.125, 0.3008], ["Ge", 0.875, 0.375, 0.3008], ["Ge", 0.625, 0.625, 0.3008], ["Ge", 0.875, 0.875, 0.3008], ["Ge", 0.0, 0.0, 0.2578], ["Ge", 0.25, 0.25, 0.2578], ["Ge", 0.0, 0.5, 0.2578], ["Ge", 0.25, 0.75, 0.2578], ["Ge", 0.5, 0.0, 0.2578], ["Ge", 0.75, 0.25, 0.2578], ["Ge", 0.5, 0.5, 0.2578], ["Ge", 0.75, 0.75, 0.2578], ["Ge", 0.125, 0.375, 0.2148], ["Ge", 0.375, 0.125, 0.2148], ["Ge", 0.125, 0.875, 0.2148], ["Ge", 0.375, 0.625, 0.2148], ["Ge", 0.625, 0.375, 0.2148], ["Ge", 0.875, 0.125, 0.2148], ["Ge", 0.625, 0.875, 0.2148], ["Ge", 0.875, 0.625, 0.2148], ["Ge", 0.0, 0.25, 0.1719], ["Ge", 0.25, 0.0, 0.1719], ["Ge", 0.0, 0.75, 0.1719], ["Ge", 0.25, 0.5, 0.1719], ["Ge", 0.5, 0.25, 0.1719], ["Ge", 0.75, 0.0, 0.1719], ["Ge", 0.5, 0.75, 0.1719], ["Ge", 0.75, 0.5, 0.1719], ["Ge", 0.125, 0.125, 0.1289], ["Ge", 0.375, 0.375, 0.1289], ["Ge", 0.125, 0.625, 0.1289], ["Ge", 0.375, 0.875, 0.1289], ["Ge", 0.625, 0.125, 0.1289], ["Ge", 0.875, 0.375, 0.1289], ["Ge", 0.625, 0.625, 0.1289], ["Ge", 0.875, 0.875, 0.1289], ["Ge", 0.9987, 0.0051, 0.0856], ["Ge", 0.2512, 0.251, 0.0843], ["Ge", 0.0105, 0.4889, 0.0884], ["Ge", 0.2494, 0.7507, 0.0869], ["Ge", 0.5104, 0.996, 0.0861], ["Ge", 0.7499, 0.2484, 0.0865], ["Ge", 0.5001, 0.4985, 0.0838], ["Ge", 0.7504, 0.7492, 0.0872], ["Ge", 0.1213, 0.3688, 0.0396], ["Ge", 0.3864, 0.1235, 0.0459], ["Ge", 0.123, 0.8752, 0.0452], ["Ge", 0.3718, 0.6278, 0.0432], ["Ge", 0.6258, 0.3658, 0.042], ["Ge", 0.891, 0.1483, 0.0435], ["Ge", 0.6386, 0.875, 0.0417], ["Ge", 0.8795, 0.6146, 0.0527], ["Ge", 0.9776, 0.2836, 0.9854], ["Ge", 0.2726, 0.985, 0.0071], ["Ge", 0.0144, 0.7174, 0.01], ["Ge", 0.2264, 0.5222, 0.0001], ["Ge", 0.4942, 0.2482, 0.9966], ["Ge", 0.7827, 0.0032, 0.004], ["Ge", 0.4771, 0.779, 0.0038], ["Ge", 0.7665, 0.4929, 0.0082], ["B", 0.5498, 0.5158, 0.6961], ["O", 0.0668, 0.7629, 0.4959], ["O", 0.0387, 0.8509, 0.5798], ["B", 0.3551, 0.8167, 0.7315], ["O", 0.5519, 0.0414, 0.8317], ["O", 0.0682, 0.8947, 0.9383], ["O", 0.6032, 0.8915, 0.6132], ["O", 0.6316, 0.4355, 0.5387], ["O", 0.4182, 0.2458, 0.7775], ["O", 0.8774, 0.4114, 0.9832], ["O", 0.3103, 0.2635, 0.717], ["O", 0.8408, 0.1621, 0.5493], ["B", 0.0007, 0.3835, 0.8872], ["O", 0.4216, 0.9361, 0.5098], ["O", 0.0584, 0.074, 0.8394], ["O", 0.432, 0.7242, 0.7302], ["O", 0.1813, 0.5909, 0.5107], ["O", 0.372, 0.8824, 0.9849], ["B", 0.4635, 0.2484, 0.9111], ["O", 0.2316, 0.3317, 0.6571], ["B", 0.0783, 0.5542, 0.6181], ["B", 0.7778, 0.9368, 0.6965], ["O", 0.7179, 0.058, 0.8987], ["O", 0.758, 0.5931, 0.5466], ["O", 0.4844, 0.3119, 0.5125], ["O", 0.0607, 0.6468, 0.5923], ["B", 0.7945, 0.017, 0.8697], ["O", 0.226, 0.986, 0.9063], ["O", 0.3442, 0.0755, 0.7469], ["B", 0.7976, 0.6945, 0.5297], ["B", 0.3086, 0.7435, 0.8863], ["B", 0.7142, 0.8347, 0.7654], ["O", 0.6448, 0.2299, 0.5469], ["O", 0.7652, 0.2273, 0.9381], ["B", 0.819, 0.3581, 0.476], ["B", 0.2449, 0.5044, 0.7777], ["O", 0.9955, 0.5028, 0.895], ["O", 0.7537, 0.727, 0.4916], ["B", 0.9761, 0.8361, 0.7003], ["B", 0.7675, 0.4947, 0.8319], ["O", 0.2237, 0.7726, 0.5985], ["B", 0.7209, 0.0993, 0.6478], ["B", 0.1648, 0.359, 0.6232], ["O", 0.9483, 0.6118, 0.7658], ["B", 0.3063, 0.9904, 0.7725], ["B", 0.4016, 0.848, 0.4835], ["B", 0.2536, 0.2388, 0.6809], ["O", 0.5844, 0.5909, 0.4562], ["O", 0.3404, 0.8773, 0.7667], ["O", 0.6805, 0.0641, 0.9698], ["O", 0.2973, 0.8467, 0.6969], ["O", 0.2237, 0.1901, 0.8426], ["O", 0.4738, 0.5199, 0.7291], ["B", 0.0077, 0.8445, 0.4752], ["B", 0.5031, 0.8145, 0.6076], ["O", 0.2253, 0.1233, 0.6732], ["O", 0.4791, 0.5695, 0.5894], ["B", 0.555, 0.1558, 0.844], ["O", 0.8872, 0.9137, 0.6837], ["O", 0.7224, 0.8893, 0.7298], ["B", 0.2156, 0.0662, 0.6369], ["O", 0.0166, 0.099, 0.5836], ["O", 0.685, 0.6034, 0.9819], ["O", 0.5227, 0.7157, 0.9581], ["O", 0.575, 0.0059, 0.5536], ["O", 0.0917, 0.8979, 0.7018], ["O", 0.6322, 0.2333, 0.8261], ["O", 0.5064, 0.7224, 0.6381], ["O", 0.7178, 0.404, 0.9077], ["O", 0.1093, 0.1489, 0.4299], ["O", 0.2956, 0.5948, 0.7574], ["B", 0.7779, 0.308, 0.6365], ["B", 0.1672, 0.8844, 0.9158], ["O", 0.5914, 0.0291, 0.4839], ["O", 0.0874, 0.6904, 0.8121], ["O", 0.3084, 0.4151, 0.7945], ["B", 0.6432, 0.9715, 0.8177], ["O", 0.9483, 0.8073, 0.742], ["O", 0.5127, 0.2005, 0.9457], ["O", 0.5062, 0.5227, 0.658], ["O", 0.1009, 0.3391, 0.8713], ["O", 0.217, 0.0845, 0.9703], ["O", 0.9258, 0.7709, 0.9699], ["O", 0.8975, 0.3672, 0.4446], ["B", 0.1785, 0.2704, 0.5118], ["O", 0.2641, 0.239, 0.4826], ["O", 0.3953, 0.8886, 0.6145], ["B", 0.9157, 0.0785, 0.5648], ["O", 0.2177, 0.1093, 0.6003], ["B", 0.1937, 0.8926, 0.6841], ["O", 0.8848, 0.5151, 0.836], ["O", 0.2955, 0.8411, 0.4645], ["B", 0.7522, 0.2257, 0.5659], ["B", 0.7651, 0.4997, 0.6806], ["O", 0.8222, 0.4304, 0.5084], ["O", 0.211, 0.7766, 0.9049], ["O", 0.1659, 0.4759, 0.6121], ["O", 0.5152, 0.4026, 0.809], ["O", 0.1525, 0.1915, 0.5391], ["O", 0.3974, 0.7064, 0.8704], ["B", 0.1186, 0.1742, 0.5809], ["B", 0.6681, 0.5076, 0.8942], ["O", 0.3234, 0.4413, 0.5241], ["O", 0.7758, 0.3082, 0.5957], ["O", 0.4908, 0.7711, 0.4714], ["B", 0.9417, 0.6265, 0.6696], ["B", 0.2835, 0.8634, 0.6147], ["O", 0.1248, 0.5063, 0.7819], ["O", 0.7802, 0.7375, 0.7765], ["B", 0.4135, 0.3585, 0.7923], ["B", 0.5883, 0.3247, 0.5326], ["B", 0.3544, 0.1948, 0.7469], ["B", 0.7366, 0.4842, 0.5313], ["B", 0.9442, 0.5725, 0.8665], ["B", 0.4965, 0.6079, 0.6285], ["O", 0.7097, 0.0174, 0.6768], ["O", 0.0029, 0.5392, 0.6498], ["O", 0.726, 0.4073, 0.8084], ["B", 0.1058, 0.7559, 0.5896], ["O", 0.7565, 0.9917, 0.8321], ["B", 0.5236, 0.6612, 0.4843], ["B", 0.8909, 0.7192, 0.7595], ["B", 0.402, 0.6112, 0.7385], ["O", 0.4923, 0.6126, 0.5195], ["O", 0.6644, 0.493, 0.704], ["O", 0.909, 0.995, 0.879], ["O", 0.3888, 0.3442, 0.9138], ["O", 0.2681, 0.4826, 0.9497], ["B", 0.6213, 0.3477, 0.8135], ["O", 0.8321, 0.5991, 0.6857], ["O", 0.8994, 0.9761, 0.968], ["B", 0.3513, 0.3966, 0.9488], ["B", 0.722, 0.116, 0.9346], ["O", 0.0466, 0.8684, 0.8447], ["B", 0.027, 0.7505, 0.8408], ["O", 0.1235, 0.6326, 0.9865], ["O", 0.4, 0.4187, 0.4571], ["O", 0.9087, 0.31, 0.8966], ["O", 0.9226, 0.8258, 0.4449], ["O", 0.0356, 0.9632, 0.478], ["O", 0.9925, 0.7318, 0.675], ["B", 0.0529, 0.6024, 0.7851], ["B", 0.9277, 0.8596, 0.5645], ["O", 0.6819, 0.0836, 0.6086], ["B", 0.7985, 0.3175, 0.9127], ["O", 0.5017, 0.7667, 0.5666], ["B", 0.1647, 0.2387, 0.8747], ["B", 0.9619, 0.8793, 0.9567], ["O", 0.15, 0.6426, 0.4415], ["O", 0.1316, 0.3841, 0.5085], ["B", 0.5297, 0.9878, 0.5172], ["B", 0.2095, 0.4766, 0.5142], ["O", 0.8671, 0.762, 0.5526], ["B", 0.2067, 0.0866, 0.929], ["O", 0.7639, 0.2075, 0.659], ["O", 0.9567, 0.6923, 0.8683], ["O", 0.3924, 0.3657, 0.987], ["O", 0.4843, 0.1961, 0.8751], ["B", 0.4895, 0.6516, 0.5594], ["B", 0.6196, 0.9888, 0.5917], ["B", 0.4027, 0.3905, 0.499], ["O", 0.9905, 0.5723, 0.4781], ["O", 0.7981, 0.412, 0.6558], ["O", 0.1764, 0.192, 0.9131], ["O", 0.0995, 0.2838, 0.602], ["O", 0.2093, 0.9399, 0.6423], ["B", 0.6009, 0.6258, 0.9528], ["O", 0.6923, 0.5544, 0.858], ["O", 0.8727, 0.9646, 0.5606], ["B", 0.1738, 0.0902, 0.8269], ["O", 0.6301, 0.8804, 0.7924], ["B", 0.0961, 0.6428, 0.4837], ["B", 0.0015, 0.9761, 0.8526], ["O", 0.5895, 0.563, 0.9186], ["O", 0.2301, 0.012, 0.8037], ["O", 0.7327, 0.2744, 0.4721]]}, "structure_after_r2scan": {"lattice_angstrom": [[11.361, 0.0, 0.0], [0.0, 11.361, 0.0], [0.0, 0.0, 33.051]], "sites_fractional": [["Ge", 0.0179, 0.022, 0.4243], ["Ge", 0.241, 0.2305, 0.4257], ["Ge", 0.0239, 0.4465, 0.451], ["Ge", 0.2412, 0.7544, 0.4233], ["Ge", 0.5689, 0.0481, 0.4316], ["Ge", 0.7047, 0.2169, 0.4248], ["Ge", 0.4804, 0.5024, 0.4244], ["Ge", 0.7849, 0.7372, 0.4383], ["Ge", 0.1261, 0.3855, 0.3878], ["Ge", 0.3909, 0.1151, 0.3892], ["Ge", 0.1196, 0.8793, 0.382], ["Ge", 0.3737, 0.6365, 0.3823], ["Ge", 0.6146, 0.3736, 0.386], ["Ge", 0.8675, 0.13, 0.3874], ["Ge", 0.6397, 0.8696, 0.3926], ["Ge", 0.8774, 0.6131, 0.386], ["Ge", 0.9998, 0.2532, 0.3457], ["Ge", 0.2545, 0.0019, 0.344], ["Ge", 0.9967, 0.7462, 0.3435], ["Ge", 0.2503, 0.5056, 0.3433], ["Ge", 0.496, 0.2476, 0.3429], ["Ge", 0.7522, 0.9963, 0.3446], ["Ge", 0.5091, 0.7571, 0.3446], ["Ge", 0.7464, 0.4954, 0.3442], ["Ge", 0.125, 0.125, 0.3008], ["Ge", 0.375, 0.375, 0.3008], ["Ge", 0.125, 0.625, 0.3008], ["Ge", 0.375, 0.875, 0.3008], ["Ge", 0.625, 0.125, 0.3008], ["Ge", 0.875, 0.375, 0.3008], ["Ge", 0.625, 0.625, 0.3008], ["Ge", 0.875, 0.875, 0.3008], ["Ge", 0.0, 0.0, 0.2578], ["Ge", 0.25, 0.25, 0.2578], ["Ge", 0.0, 0.5, 0.2578], ["Ge", 0.25, 0.75, 0.2578], ["Ge", 0.5, 0.0, 0.2578], ["Ge", 0.75, 0.25, 0.2578], ["Ge", 0.5, 0.5, 0.2578], ["Ge", 0.75, 0.75, 0.2578], ["Ge", 0.125, 0.375, 0.2148], ["Ge", 0.375, 0.125, 0.2148], ["Ge", 0.125, 0.875, 0.2148], ["Ge", 0.375, 0.625, 0.2148], ["Ge", 0.625, 0.375, 0.2148], ["Ge", 0.875, 0.125, 0.2148], ["Ge", 0.625, 0.875, 0.2148], ["Ge", 0.875, 0.625, 0.2148], ["Ge", 0.0, 0.25, 0.1719], ["Ge", 0.25, 0.0, 0.1719], ["Ge", 0.0, 0.75, 0.1719], ["Ge", 0.25, 0.5, 0.1719], ["Ge", 0.5, 0.25, 0.1719], ["Ge", 0.75, 0.0, 0.1719], ["Ge", 0.5, 0.75, 0.1719], ["Ge", 0.75, 0.5, 0.1719], ["Ge", 0.125, 0.125, 0.1289], ["Ge", 0.375, 0.375, 0.1289], ["Ge", 0.125, 0.625, 0.1289], ["Ge", 0.375, 0.875, 0.1289], ["Ge", 0.625, 0.125, 0.1289], ["Ge", 0.875, 0.375, 0.1289], ["Ge", 0.625, 0.625, 0.1289], ["Ge", 0.875, 0.875, 0.1289], ["Ge", 0.0, 0.0032, 0.0851], ["Ge", 0.2533, 0.2467, 0.0844], ["Ge", 0.0061, 0.4918, 0.088], ["Ge", 0.2477, 0.7512, 0.0864], ["Ge", 0.5093, 0.9951, 0.0864], ["Ge", 0.7453, 0.2538, 0.0859], ["Ge", 0.498, 0.499, 0.0837], ["Ge", 0.7506, 0.7472, 0.0876], ["Ge", 0.1299, 0.375, 0.0408], ["Ge", 0.3854, 0.1184, 0.0442], ["Ge", 0.123, 0.8749, 0.0425], ["Ge", 0.3699, 0.6281, 0.0424], ["Ge", 0.6196, 0.3676, 0.0394], ["Ge", 0.8708, 0.1301, 0.0434], ["Ge", 0.6292, 0.8648, 0.0425], ["Ge", 0.8788, 0.6177, 0.0501], ["Ge", 0.9673, 0.284, 0.0018], ["Ge", 0.2746, 0.9813, 0.0041], ["Ge", 0.0126, 0.7208, 0.0069], ["Ge", 0.2253, 0.5276, 0.9995], ["Ge", 0.4866, 0.2457, 0.9949], ["Ge", 0.7561, 0.9934, 0.003], ["Ge", 0.4734, 0.7737, 0.001], ["Ge", 0.7632, 0.4943, 0.0072], ["B", 0.5062, 0.5413, 0.6943], ["O", 0.0531, 0.77, 0.4908], ["O", 0.0023, 0.8659, 0.5762], ["B", 0.2876, 0.829, 0.7275], ["O", 0.4942, 0.0288, 0.8279], ["O", 0.0351, 0.9201, 0.9311], ["O", 0.566, 0.907, 0.6123], ["O", 0.6407, 0.4629, 0.536], ["O", 0.3541, 0.2445, 0.7725], ["O", 0.8711, 0.3962, 0.9846], ["O", 0.2471, 0.2827, 0.7131], ["O", 0.8011, 0.1774, 0.5555], ["B", 0.97, 0.3886, 0.8896], ["O", 0.408, 0.9581, 0.5054], ["O", 0.0077, 0.0783, 0.8463], ["O", 0.368, 0.7398, 0.7258], ["O", 0.1617, 0.6017, 0.5106], ["O", 0.372, 0.8783, 0.981], ["B", 0.4365, 0.2359, 0.9107], ["O", 0.1744, 0.357, 0.6525], ["B", 0.0303, 0.5662, 0.611], ["B", 0.7147, 0.937, 0.6904], ["O", 0.6531, 0.0454, 0.8991], ["O", 0.7953, 0.5953, 0.5475], ["O", 0.4843, 0.357, 0.5072], ["O", 0.0184, 0.6625, 0.5865], ["B", 0.7298, 0.004, 0.87], ["O", 0.2065, 0.9914, 0.9035], ["O", 0.2469, 0.0907, 0.7422], ["B", 0.7992, 0.6938, 0.5246], ["B", 0.2659, 0.7454, 0.882], ["B", 0.6614, 0.8361, 0.7577], ["O", 0.6116, 0.2596, 0.5507], ["O", 0.7555, 0.1915, 0.9378], ["B", 0.8242, 0.3421, 0.4823], ["B", 0.1944, 0.5112, 0.7757], ["O", 0.9446, 0.5066, 0.8905], ["O", 0.7481, 0.6845, 0.4859], ["B", 0.925, 0.8536, 0.6913], ["B", 0.7109, 0.4792, 0.8334], ["O", 0.1841, 0.7838, 0.5974], ["B", 0.6614, 0.1229, 0.6522], ["B", 0.109, 0.369, 0.6176], ["O", 0.9104, 0.6335, 0.7616], ["B", 0.2308, 0.0024, 0.7694], ["B", 0.3936, 0.8624, 0.4819], ["B", 0.1986, 0.2618, 0.6757], ["O", 0.5638, 0.6043, 0.4526], ["O", 0.2739, 0.8931, 0.7619], ["O", 0.6441, 0.0483, 0.9715], ["O", 0.2234, 0.851, 0.6934], ["O", 0.1746, 0.1935, 0.8433], ["O", 0.4224, 0.5388, 0.7245], ["B", 0.9916, 0.8552, 0.4732], ["B", 0.4682, 0.8273, 0.6046], ["O", 0.1811, 0.1465, 0.6649], ["O", 0.452, 0.5802, 0.5854], ["B", 0.4999, 0.1403, 0.8428], ["O", 0.8221, 0.9147, 0.6751], ["O", 0.6587, 0.8668, 0.7183], ["B", 0.1814, 0.0865, 0.6295], ["O", 0.9914, 0.1002, 0.5722], ["O", 0.6985, 0.6039, 0.9757], ["O", 0.5209, 0.7017, 0.9569], ["O", 0.5525, 0.0263, 0.5532], ["O", 0.0272, 0.9348, 0.6882], ["O", 0.5723, 0.2217, 0.825], ["O", 0.4707, 0.7337, 0.6343], ["O", 0.6888, 0.3638, 0.9081], ["O", 0.1202, 0.1366, 0.4183], ["O", 0.2432, 0.6024, 0.755], ["B", 0.7218, 0.3302, 0.643], ["B", 0.1363, 0.8962, 0.9106], ["O", 0.5895, 0.036, 0.484], ["O", 0.0368, 0.6953, 0.8143], ["O", 0.2566, 0.4197, 0.7911], ["B", 0.5858, 0.9598, 0.8142], ["O", 0.9047, 0.8254, 0.7337], ["O", 0.5044, 0.1989, 0.9434], ["O", 0.4731, 0.5344, 0.6546], ["O", 0.0766, 0.3522, 0.8762], ["O", 0.219, 0.0838, 0.9682], ["O", 0.9292, 0.766, 0.9648], ["O", 0.9142, 0.3372, 0.4537], ["B", 0.165, 0.2756, 0.504], ["O", 0.2508, 0.2328, 0.4787], ["O", 0.3589, 0.8988, 0.6098], ["B", 0.8763, 0.0895, 0.5668], ["O", 0.1884, 0.1259, 0.592], ["B", 0.1356, 0.9146, 0.6768], ["O", 0.824, 0.5174, 0.8328], ["O", 0.2881, 0.8467, 0.4631], ["B", 0.7141, 0.2422, 0.5727], ["B", 0.7225, 0.5307, 0.6831], ["O", 0.8352, 0.4157, 0.5141], ["O", 0.168, 0.7848, 0.8991], ["O", 0.1061, 0.4798, 0.6002], ["O", 0.4605, 0.3929, 0.8057], ["O", 0.1157, 0.2261, 0.5341], ["O", 0.355, 0.7049, 0.8674], ["B", 0.0827, 0.1848, 0.5754], ["B", 0.6323, 0.4675, 0.9003], ["O", 0.3008, 0.4456, 0.525], ["O", 0.7404, 0.3219, 0.6026], ["O", 0.4874, 0.7887, 0.4717], ["B", 0.9049, 0.6436, 0.6652], ["B", 0.2466, 0.876, 0.6117], ["O", 0.0749, 0.5156, 0.7813], ["O", 0.7422, 0.7562, 0.7721], ["B", 0.3567, 0.3554, 0.7888], ["B", 0.5797, 0.359, 0.5325], ["B", 0.2803, 0.2054, 0.7426], ["B", 0.7555, 0.4887, 0.5334], ["B", 0.8857, 0.5735, 0.863], ["B", 0.4644, 0.6189, 0.6252], ["O", 0.6553, 0.0372, 0.6801], ["O", 0.9602, 0.5541, 0.6443], ["O", 0.6693, 0.396, 0.8083], ["B", 0.0673, 0.7702, 0.5868], ["O", 0.694, 0.9669, 0.8332], ["B", 0.5079, 0.6733, 0.4818], ["B", 0.8511, 0.7379, 0.7539], ["B", 0.3465, 0.6253, 0.7352], ["O", 0.4685, 0.6218, 0.5158], ["O", 0.621, 0.5418, 0.7054], ["O", 0.846, 0.9976, 0.8788], ["O", 0.3646, 0.3328, 0.914], ["O", 0.2604, 0.4817, 0.9495], ["B", 0.564, 0.3362, 0.8125], ["O", 0.7995, 0.6232, 0.6848], ["O", 0.8657, 0.9643, 0.9664], ["B", 0.3371, 0.3901, 0.9489], ["B", 0.679, 0.0991, 0.935], ["O", 0.9853, 0.8733, 0.8442], ["B", 0.9684, 0.7549, 0.841], ["O", 0.1163, 0.6282, 0.9843], ["O", 0.368, 0.447, 0.4569], ["O", 0.8934, 0.3047, 0.9037], ["O", 0.8996, 0.8402, 0.4451], ["O", 0.0253, 0.9725, 0.475], ["O", 0.9563, 0.7501, 0.6672], ["B", 0.0073, 0.6147, 0.7844], ["B", 0.8907, 0.8782, 0.5624], ["O", 0.6374, 0.1052, 0.6115], ["B", 0.7799, 0.2899, 0.9154], ["O", 0.4734, 0.7792, 0.5629], ["B", 0.1321, 0.2458, 0.8775], ["B", 0.9411, 0.8803, 0.9531], ["O", 0.1482, 0.6431, 0.4407], ["O", 0.1251, 0.3993, 0.493], ["B", 0.5163, 0.0038, 0.5162], ["B", 0.1972, 0.4917, 0.5116], ["O", 0.8386, 0.7986, 0.5366], ["B", 0.191, 0.0893, 0.9279], ["O", 0.6869, 0.2347, 0.6654], ["O", 0.8921, 0.6942, 0.8655], ["O", 0.3785, 0.3578, 0.9868], ["O", 0.436, 0.1724, 0.8764], ["B", 0.463, 0.6638, 0.556], ["B", 0.5852, 0.0071, 0.5927], ["B", 0.3886, 0.4197, 0.4979], ["O", 0.9782, 0.5784, 0.4721], ["O", 0.7465, 0.4344, 0.6608], ["O", 0.1498, 0.1953, 0.9152], ["O", 0.0478, 0.2826, 0.6], ["O", 0.1752, 0.961, 0.6366], ["B", 0.5945, 0.6075, 0.954], ["O", 0.6391, 0.5217, 0.8645], ["O", 0.8267, 0.9778, 0.568], ["B", 0.1184, 0.0944, 0.8296], ["O", 0.576, 0.8863, 0.7825], ["B", 0.0833, 0.6522, 0.4798], ["B", 0.9437, 0.9802, 0.8551], ["O", 0.5631, 0.515, 0.9303], ["O", 0.1657, 0.0171, 0.8038], ["O", 0.7261, 0.2777, 0.4739]]}, "definitions": "The barrier for holes is the channel's valence edge less the insulator's, and that for electrons is the insulator's conduction edge less the channel's. By our own rule, the glass's valence edge passes over one filled level for every 20 anions, which in oxides usually puts it 0.2 to 0.7 eV under the highest, and with nitrogen can put it further. Its conduction edge passes over up to as many empty levels that are spread over fewer than ten atoms.", "run_times": ["r²SCAN and HSE06 on the channel's crystal in our DFT code (8 atoms): 44 s on 16 vCPUs (Intel Xeon).", "melt, quench and vibrations of the glass with PET-MAD, 6 runs (130 atoms): 1,594 to 1,760 s each on 4 vCPUs (Intel Xeon).", "r²SCAN relaxation of the glass in our DFT code, 6 runs (130 atoms): 505 to 1,236 s each on 16 vCPUs (AMD EPYC, Intel Xeon).", "levels of the glass in our DFT code, once with HSE06 and twice with dielectric-dependent PBE0, 6 runs (130 atoms): 222 to 370 s each on 16 vCPUs (AMD EPYC, Intel Xeon).", "melt and quench of the insulator on the channel with PET-MAD, 10 runs (264 atoms): 1,296 to 1,881 s each on 16 vCPUs (AMD EPYC).", "r²SCAN relaxation of the stack in our DFT code, 10 runs (264 atoms): 231 to 494 s each on 16 vCPUs (AMD EPYC, Intel Xeon)."]}